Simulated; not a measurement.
{"formula": "PrNi2B2C", "space_group": "I4/mmm", "property": "relaxed structure and formation energy", "method": {"name": "r²SCAN", "program": "our DFT code", "known_error": "On compounds of trivalent lanthanides with 4f in the core in our tests, it missed measured volumes by 1.5% and five formation enthalpies by 0.1 eV per atom on average. Its competing phases and elements may have used any of our builds. Put on one zero, their energies agreed within 0.13 meV per atom in nine of ten, but about one magnetic run in fifty ended in another state."}, "notes": ["A learned potential took the relaxation's first steps, and DFT finished it. No distortion of lower symmetry was looked for, except any that an order of spins or orbitals brings, so the crystal may be unstable against one.", "The hull is built from a list of measured and predicted phases of these elements, in the same method. Most of those were relaxed by a learned potential and then loosely by DFT, which in a few left the potential's cell as it was.", "The states at the Fermi level are averaged over about 0.1 eV.", "Our list of phases has no other structure of this formula, so none was compared.", "Pr is calculated as trivalent, with its 4f electrons held in the core, so their moment and levels are left out. Its PAW file is pslibrary's, regenerated with an added f projector that was set by agreement with VASP.", "Holding 4f in the core leaves false steps in formation energy from one lanthanide to the next. The energy above the hull mostly cancels these steps. A frozen 4f shell overstates the lanthanides' contraction."], "values": {"formation_energy_eV_per_atom": -0.467, "energy_above_hull_meV_per_atom": 0, "band_gap_eV": 0.0, "states_at_fermi_level_per_eV_per_atom": 0.35, "unenhanced_sommerfeld_coefficient_mJ_per_K2_per_mol_of_atoms": 0.83, "density_g_per_cm3": 7.08, "volume_Å3_per_atom": 11.41, "magnetic_order_without_4f_moments": "none", "dimensions_of_bonding": 3, "is_polar": false, "nearest_neighbours_Å": {"B–C": 1.5, "Ni–B": 2.1, "Pr–C": 2.63}, "neighbours": {"Pr": "4 C at 2.63 Å, 10 B (8 at 3.02 and 2 at 3.46 Å), 8 Ni at 3.10 Å and 4 Pr at 3.72 Å", "Ni": "4 B at 2.10 Å, 4 Ni at 2.63 Å and 4 Pr at 3.10 Å [NiB₄ tetrahedron, angles 103 to 124°]", "B": "1 C at 1.50 Å and 4 Ni at 2.10 Å", "C": "2 B at 1.50 Å (180° apart) and 4 Pr at 2.63 Å"}, "lowest_mixture_of_other_formulas": [{"formula": "PrB2C2", "space_group": "P4/mbm", "share_of_atoms": 0.417, "formation_energy_eV_per_atom": -0.483, "structure_is_from": "the Materials Project"}, {"formula": "PrNi3B", "space_group": "Imma", "share_of_atoms": 0.238, "formation_energy_eV_per_atom": -0.413, "structure_is_by_analogy": true}, {"formula": "PrNi12B6", "space_group": "Cmc2_1", "share_of_atoms": 0.226, "formation_energy_eV_per_atom": -0.401, "structure_is_from": "the Materials Project"}, {"formula": "PrNi2B2", "space_group": "C2/c", "share_of_atoms": 0.119, "formation_energy_eV_per_atom": -0.485, "structure_is_by_analogy": true}], "energy_above_that_mixture_meV_per_atom": -19}, "measured": ["The measured magnetic order of its Pr atoms is antiferromagnetic, k = (0, 0, 1), at low temperature (quoted by ElMassalami et al., arXiv:0812.4867, 2008). The calculation holds the 4f electrons of Pr in the core, and so leaves out their moments.", "The measured ordered moment of its Pr atoms is 0.81 μB, at a low temperature, by neutron diffraction, on a polycrystal (Lynn et al., Physical Review B, 1997). The calculation holds the 4f electrons of Pr in the core, and so leaves out their moments.", "The measured Néel temperature of its Pr atoms is about 4 K (quoted by Falconi et al., arXiv:1009.4437, 2010). The calculation holds the 4f electrons of Pr in the core, and so leaves out their moments.", "The measured direction of the moments of its Pr atoms is along [110], by neutron diffraction (quoted by Durán et al., Physical Review B, 2006). The calculation holds the 4f electrons of Pr in the core, and so leaves out their moments.", "A real order can be non-collinear, or repeat over a longer distance than any of the few arrangements that are calculated.", "Measured: band gap 0 eV (metallic, no gap)."], "structure": {"cell": {"a": 3.717, "c": 9.913}, "sites": [["Pr", "2a", 0, 0, 0], ["Ni", "4d", 0, 0.5, 0.25], ["B", "4e", 0, 0, 0.3491], ["C", "2b", 0, 0, 0.5]], "relaxed_in": "r²SCAN", "before_relaxation": {"source": "a calculated one from the Materials Project", "space_group": "I4/mmm", "cell": {"a": 3.713, "c": 9.92}, "sites": [["Pr", "2a", 0, 0, 0], ["Ni", "4d", 0, 0.5, 0.25], ["B", "4e", 0, 0, 0.3492], ["C", "2b", 0, 0, 0.5]]}}, "notes_on_the_results": {"notes": ["Through its 4 C, Pr shares edges with 4 Pr, and corners with 4 Pr (Pr–C–Pr 180°). That count leaves out Ni and B.", "The formation energy is relative to double hcp Pr, ferromagnetic fcc Ni, α-rhombohedral B and graphite.", "The relaxed crystal is itself among the listed phases, one from the Materials Project, and the Materials Project or the COD lists a sample in its space group.", "No lower state came from starting with parallel or opposed spins."]}, "run_times": {"relaxation_and_ground_state": ["The learned potential PET-OMat, first guess at the structure, which DFT may not use (6 atoms): 10 s on 4 vCPUs (AMD EPYC).", "Our DFT code, r²SCAN single point, 11 runs: from 6 s (6 atoms, 512 k-points, light settings) to 19 s (12 atoms, 256 k-points, spin-polarised, light settings) on 4 vCPUs (AMD EPYC), summing to 2.1 min.", "Our DFT code, r²SCAN relaxation (6 atoms, 576 k-points, 6 steps): 9 s on 4 vCPUs (AMD EPYC).", "Our DFT code, r²SCAN single point with band energies (6 atoms, 800 k-points, bands at 284 k-points): 13 s on 4 vCPUs (AMD EPYC).", "Together these used 11 vCPU-minutes."]}}